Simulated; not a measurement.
{"step": "cyclo[CH2CH2CH2CH2CH2]* → cyclo[CH2CH2CH2CH2CH]* + H*", "face": "PtSi(011)", "about": "Part of a network of reactions for the thermal atomic layer deposition of PtSi on itself. The slab was cut from the crystal at rev-vdW-DF2's lattice (a = 5.657, b = 3.626, c = 5.967 Å), and is 8.2 Å thick, with its lowest 50% of atoms held and Si outermost. In rev-vdW-DF2 it had the lowest surface energy of 37 endings of 9 low-index faces that aren't polar, each in its smallest cell, at chemical potentials midway between those of the film's equilibria with its two neighbouring solids. In rev-vdW-DF2's tests of this slab with Cl, CO and an adatom, a finer k-mesh than the energies' moved an energy of adsorption by up to 0.02 eV (1.4%), and more held layers by 0.11 eV (9.7%), where the percentages are of those energies' mean size.", "method": "Plane-wave PAW DFT in our DFT code. rev-vdW-DF2 made the structures and vibrations, from starts that learned potentials proposed, and r²SCAN+rVV10, optB88-vdW and RPBE are single points on those structures. optB88-vdW is close kin to rev-vdW-DF2, so their agreement shows little, and RPBE has no dispersion, so it binds large fragments too weakly. A star marks what is adsorbed. Each fragment is alone in its cell on a clean face, where a film that grows is crowded and rough. Energies are electronic, with no zero-point energy unless they say so. The slab is Pt48Si48, with its lowest 48 atoms held, in a cell of 1.58 nm² by 27.5 Å, with a dipole correction. Its k-mesh is 2×2 shifted for structures and 2×2 shifted for energies, which are extrapolated from a Gaussian smearing of 0.2 eV. Each energy had a search for lower electronic states. rev-vdW-DF2's also tested for a magnet, and the other methods have spin only where it found one. Wavenumbers are with the slab held still, so by the reduced mass the stretch of a bond to one of its atoms is too low, by up to about half where that atom is much the lighter. Reactants and products are each at their lowest found, and apart, from runs that aren't among those timed here. Free molecules and solids were relaxed in rev-vdW-DF2 too, in cells and meshes of their own, and each method has one cutoff for them and the slab. Atoms count as bonded within 1.22 times the sum of their covalent radii plus 0.1 Å, and hollows of different stacking aren't told apart.", "search": "The learned potential PET-MAD began 18 scans and 40 guesses with the bonds half made, and refined the lowest, which it also tried at 24 other places. Another learned potential climbed from 32 copies of the lowest tops. DFT tried 4 of the lowest paths, and a lower one may exist. Moves between sites and conformers are taken to be faster than the step. One calculator jumped between all these structures, which is the likely cause of any warning on its trajectory's energy.", "known_errors": ["Against 15 barriers of small molecules on Ru, Rh, Ir and NiAl, derived from measurements (three are those of functionals that match molecular beams, one of them RPBE), the mean absolute error was 0.41 eV (46% of the mean size) in rev-vdW-DF2, 0.50 (55%) in r²SCAN+rVV10, 0.35 (39%) in optB88-vdW and 0.16 (18%) in RPBE. On average rev-vdW-DF2 put the 7 from the gas 0.56 eV (77%) too low, the 5 splittings on the surface 0.29 eV (31%) too low and the 3 recombinations 0.28 eV (22%) too high. In rev-vdW-DF2, 29 differences between them of over 0.2 eV (0.87 on average) were 58% off, and 86% had the right sign. So rev-vdW-DF2 missed our pass mark (0.2 eV and 25%, with differences under 50% off and 85% right in sign). RPBE met it. Trends between faces are barely tested. No measured case had a halogen, a precursor or a large ligand, or was on Mo or a silicide.", "A random 162 steps were searched again on PET-MAD alone, about three times as hard and from another seed. In rev-vdW-DF2 its top was over 0.1 eV lower (about 14% of a typical barrier) in 24, and that much higher in 11. Only 10 of the lower ones were converged saddles that lead to the products, and those were at most 0.5 eV lower.", "As a test of the program alone, VASP made r²SCAN+rVV10 single points on the same structures for 1099 steps of smaller fragments without spin. Its barriers differed from our DFT code's by a mean 0.004 eV (0.6% of their mean size), and by at most 0.03."], "outcome": "The top is a saddle that was converged on DFT's forces, with a negative curvature along its mode. DFT relaxations from its two sides gave the structures before and after it. Those could stop at 0.05 eV/Å, so either may be a shelf and no true minimum.", "top_above_the_reactants_eV": {"rev-vdW-DF2": 1.11, "r²SCAN+rVV10": 1.01, "optB88-vdW": 1.25, "RPBE": 1.32, "range": "0.31 eV, 26% of their mean size (0.24 eV without RPBE)"}, "top_above_the_free_molecule_eV": {"rev-vdW-DF2": 0.68, "r²SCAN+rVV10": 0.53, "optB88-vdW": 0.72, "RPBE": 1.57, "range": "1.04 eV, 119% of their mean size (0.19 eV without RPBE)", "signs": "agree"}, "reaction_energy_eV": {"rev-vdW-DF2": -1.1, "r²SCAN+rVV10": -1.4, "optB88-vdW": -1.04, "RPBE": -0.86, "range": "0.54 eV, 49% of their mean size (0.36 eV without RPBE)", "signs": "agree"}, "rates": {"about": "By transition-state theory, at kT/h over the highest in free energy of the top and the two sides, with no tunnelling, diffusion or count of equivalent paths. Where two fragments meet, a constant is per site, and is to be multiplied by both coverages. The adsorbate's atoms vibrate harmonically on a rigid slab, with imaginary modes and those under 50 cm⁻¹ raised to that, which understates the entropy of what is loosely bound.", "°C": [200, 300, 400], "forward": {"rev-vdW-DF2_zero_point_change_to_the_top_eV": -0.15, "rev-vdW-DF2_prefactor_over_the_top_at_300_°C_per_s": "3.4e+11", "log10_rate_constant_per_s": {"rev-vdW-DF2": [1.3, 3.1, 4.4], "r²SCAN+rVV10": [2.4, 4.0, 5.1], "optB88-vdW": [-0.2, 1.9, 3.3], "RPBE": [-0.9, 1.3, 2.8], "range": [3.3, 2.7, 2.3], "range_without_RPBE": [2.6, 2.1, 1.8]}}, "backward": {"rev-vdW-DF2_zero_point_change_to_the_top_eV": -0.06, "rev-vdW-DF2_prefactor_over_the_top_at_300_°C_per_s": "8.7e+12", "log10_rate_constant_per_s": {"rev-vdW-DF2": [-9.9, -5.9, -3.1], "r²SCAN+rVV10": [-12.1, -7.7, -4.6], "optB88-vdW": [-10.9, -6.7, -3.7], "RPBE": [-9.7, -5.7, -2.9], "range": [2.4, 2.0, 1.7], "range_without_RPBE": [2.2, 1.8, 1.5]}}, "from_the_gas": {"about": "Of an ideal gas that is trapped at every collision, and then either leaves or takes this step, on 15 sites a nm².", "collisions_per_site_and_s_at_10_Pa": [9600.0, 8800.0, 8100.0], "log10_chance_per_collision": {"rev-vdW-DF2": [-10.4, -9.2, -8.3], "r²SCAN+rVV10": [-8.8, -7.9, -7.2], "optB88-vdW": [-10.8, -9.5, -8.6], "RPBE": [-19.9, -17.0, -15.0], "range": [11.1, 9.1, 7.8], "range_without_RPBE": [2.0, 1.6, 1.4]}}}, "in_rev-vdW-DF2": {"apart": {"cyclo[CH2CH2CH2CH2CH2]*": "no bond to the slab", "cyclo[CH2CH2CH2CH2CH]*": "C to 1 Si", "H*": "H to 1 Si"}, "along_the_path": {"before": {"eV_against_the_top_on_the_structures_mesh": -1.05, "parting_C13–H15_Å": 1.1, "bonded": "no bond to the slab"}, "top": {"eV_against_the_top_on_the_structures_mesh": 0.0, "parting_C13–H15_Å": 1.49, "bonded": "C to 1 Si; H to 1 Si"}, "after": {"eV_against_the_top_on_the_structures_mesh": -1.4, "parting_C13–H15_Å": 3.13, "bonded": "C to 1 Si; H to 1 Pt"}}, "at_the_top": {"bonds_to_the_slab_Å": {"C13–Si(s)": [2.15], "H15–Si(s)": [1.68]}, "own_bonds_Å": {"C1–C4": 1.55, "C4–C7": 1.54, "C7–C10": 1.53, "C1–C13": 1.54, "C10–C13": 1.55}, "bader_charge_e": -0.26, "bader_charges_e": {"C1": 0.02, "C4": 0.04, "C7": 0.04, "C10": 0.03, "C13": -0.39}, "work_function_eV": {"clean": 5.07, "with_it": 4.5}, "largest_move_of_a_slab_atom_Å": 0.15, "wavenumbers_cm-1": "1136i 37 47 82 100 176 196 262 377 545 634 774 817 848 864 890 891 904 986 1002 1033 1057 1111 1146 1156 1205 1231 1261 1280 1295 1301 1419 1425 1435 1451 1511 2856 2916 2921 2937 2946 2978 2995 3000 3005", "structure_Å": "C1 0.00 0.00 2.72; H2 -0.81 -0.37 2.06; H3 -0.42 0.87 3.25; C4 0.46 -1.13 3.67; H5 -0.33 -1.87 3.85; H6 0.75 -0.71 4.65; C7 1.70 -1.73 2.99; H8 1.39 -2.41 2.17; H9 2.33 -2.31 3.67; C10 2.41 -0.51 2.40; H11 2.95 0.04 3.19; H12 3.14 -0.75 1.61; C13 1.25 0.38 1.91; H14 1.53 1.45 1.98; H15 1.10 -0.52 0.73; Si(s) 0.83 0.89 -0.14"}}, "notes": ["In RPBE the reactant lies above the free molecule at this structure, so that method's rates here mean little.", "No barrier was sought between the gas and its adsorbed state."], "run_times": ["a search for a fragment's poses with the learned potential PET-MAD (111 atoms): 588 s on 16 vCPUs (AMD EPYC).", "a search for a step's saddles with the learned potential PET-MAD (111 atoms): 1,894 s on 16 vCPUs (Intel Xeon).", "rev-vdW-DF2 search for a saddle and its ends in our DFT code, with the learned potential PET-MAD choosing the steps, 2 runs (111 atoms): 801 to 6,269 s each on 16 vCPUs (AMD EPYC, Intel Xeon).", "rev-vdW-DF2 relaxation of a slab in our DFT code (96 atoms): 43 s on 16 vCPUs (AMD EPYC).", "rev-vdW-DF2 single point on a slab in our DFT code, with a search for lower electronic states, 3 runs (96 to 111 atoms): 36 to 480 s each on 16 vCPUs (AMD EPYC, Intel Xeon).", "r²SCAN+rVV10 single point on a slab in our DFT code, with a search for lower electronic states, 2 runs (96 to 111 atoms): 139 to 282 s each on 16 vCPUs (AMD EPYC, Intel Xeon).", "optB88-vdW single point on a slab in our DFT code, with a search for lower electronic states, 2 runs (96 to 111 atoms): 39 to 81 s each on 16 vCPUs (AMD EPYC, Intel Xeon).", "RPBE single point on a slab in our DFT code, with a search for lower electronic states, 2 runs (96 to 111 atoms): 25 to 80 s each on 16 vCPUs (AMD EPYC, Intel Xeon).", "searches for saddles and their ends with a learned potential, and not DFT (111 atoms): 22 s on one shared H100.", "rev-vdW-DF2 force constants of an adsorbate by finite differences in our DFT code, 3 runs (111 atoms): 714 to 909 s each on 16 vCPUs (AMD EPYC)."]}